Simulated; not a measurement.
{"material": "amorphous Y₀.₇Pr₀.₃O₁.₅ on monolayer MoS₂", "family": "amorphous insulators on monolayer channels", "design": {"channel": "MoS2", "host": "Y", "guest": "Pr", "share": 0.3, "nitrogen": 0}, "what": "one periodic stack of partly crystallised Y₀.₇Pr₀.₃O₁.₅ and monolayer MoS₂, with two interfaces", "formula": "Mo12Pr12Y28H8O64S24", "method": "A stack is periodic, with one perfect trigonal prismatic sheet of 12 formula units between the two faces of a film of the insulator. The film was melted and quenched alone by the learned potential PET-MAD, with every mass set to 25 u, and four hydrogens on each face, which extra anions balance (two H₂O in an oxide). Restraints kept it within 21 Å, the anions apart, and each hydrogen on an anion near its face. That potential, with D3's dispersion, laid the sheet on the film and set the stack's height. Then r²SCAN+rVV10 relaxed its atoms for up to about eight steps at Γ, and r²SCAN at one other k-point lined up the sheet and the film's middle by the potentials at their atoms. The insulator's edges are medians over 6 cells of the glass alone, which PET-MAD quenched and r²SCAN relaxed. They are from PBE0 with 1/ε∞ of exact exchange, in one snapshot of PET-MAD's zero-point and 300 K vibrations. The sheet is cut from the 2H crystal, as r²SCAN+rVV10 relaxes that. Its edges are the free sheet's in HSE06, each moved as spin–orbit coupling moves r²SCAN's. The code is our DFT code, but for the crystal, the spin–orbit shifts and the glass's ε∞, which are VASP's.", "check_against_measurements": {"summary": "This method failed its check, against 20 barriers for holes by photoemission on MoS₂ and WS₂ of one or more layers. A change of insulator was 1.31 eV off (root mean square), where 0.5 was allowed and predicting no change gives 1.28. The values were 1.0 eV off, and the worst, one each of TiO₂ and ZnO, 2.5 eV. Three changes of channel on silica were 0.95 eV off, against 0.57. Six conduction edges by internal photoemission were from 0.4 eV too low to 1.4 eV too high. These figures are from before hydrogen was tethered to the anions in the melt. The channel's gap, which the barrier for electrons subtracts, is unchecked, as are the density, the permittivity and the bonds.", "properties": {}}, "known_limit": "Where our DFT code holds a lanthanide's 4f shell in the core, it uses pslibrary's PAW files with an added f projector. That projector was set by agreement with VASP, so a repeat in VASP isn't wholly independent.", "caveats": ["The barriers rest on the dipoles of the film's faces, which the potential and the assumed amount of hydrogen set, and the standard errors leave that out. The potential feels no long-range field, and nothing keeps a film unpolarised. So a stack's barriers are for the film's middle, between faces whose own can differ by 2 eV. An insulator that is grown on a sheet may meet it quite differently, and its screening of the sheet's gap isn't included.", "A stack has a gap if r²SCAN gives it over 0.3 eV at its one k-point. The others are averaged in, and the mean is unsound if they are the majority.", "The learned potential treated Pr as La. DFT has Pr with its 4f shell in the core, so the edges leave out any 4f levels.", "By our own rule, a cell is partly crystallised if its cations' strongest Bragg peak is over half a perfect crystal's. Glassy ones have 0.15 to 0.4 of it, and some lie between.", "The hybrid's gaps of these glasses can miss those of real films by about 2 eV either way. Silica's is 9.9 eV against a measured 8.9 (Afanas'ev and Stesmans, 2000).", "The quick quench leaves defects in some films, such as molecules of water, or silicon with under four anions."], "caution": "Some of these results are doubtful; see the notes after them.", "this_stack": {"electron_barrier_ev": 3.775, "hole_barrier_ev": -0.415, "r2scan_gap_at_one_k_point_ev": 0.64}, "mean_of_all_stacks": {"electron_barrier_ev": 3.419, "hole_barrier_ev": -0.062, "percent_with_a_gap": 100.0}, "partly_crystallised": true, "strongest_bragg_peak_of_the_cations": 0.559, "closest_pair_across_without_hydrogen": {"atoms": "S–O", "angstrom": 2.9}, "hydrogens_on_no_anion": 0, "oxygens_with_two_or_more_hydrogens": 0, "quench_ps": 14.7, "structure_from_learned_potential": {"lattice_angstrom": [[11.0, 0.0, 0.0], [-5.5, 9.526, 0.0], [0.0, 0.0, 24.74]], "sites_fractional": [["Mo", 0.1729, 0.6919, 0.0746], ["S", 0.8393, 0.3585, 0.0113], ["S", 0.8396, 0.3585, 0.137], ["Mo", 0.3416, 0.0244, 0.0751], ["S", 0.0067, 0.6917, 0.0116], ["S", 0.0054, 0.6904, 0.1377], ["Mo", 0.1736, 0.1922, 0.0742], ["S", 0.8379, 0.8571, 0.0127], ["S", 0.8387, 0.8577, 0.1375], ["Mo", 0.3406, 0.5273, 0.073], ["S", 0.006, 0.1919, 0.0114], ["S", 0.0067, 0.1936, 0.1369], ["Mo", 0.5054, 0.8569, 0.0745], ["S", 0.1719, 0.5259, 0.0107], ["S", 0.1737, 0.5246, 0.1362], ["Mo", 0.5089, 0.3592, 0.0737], ["S", 0.1759, 0.0248, 0.0125], ["S", 0.173, 0.0239, 0.1365], ["Mo", 0.671, 0.6897, 0.0745], ["S", 0.341, 0.3593, 0.0112], ["S", 0.3432, 0.3631, 0.1349], ["Mo", 0.8388, 0.0249, 0.0748], ["S", 0.5069, 0.6927, 0.0108], ["S", 0.5048, 0.6903, 0.137], ["Mo", 0.6726, 0.1911, 0.0745], ["S", 0.3395, 0.858, 0.0118], ["S", 0.3398, 0.8573, 0.1377], ["Mo", 0.839, 0.5248, 0.0743], ["S", 0.506, 0.1904, 0.0114], ["S", 0.5071, 0.1933, 0.1377], ["Mo", 0.0056, 0.8568, 0.0747], ["S", 0.6738, 0.5255, 0.011], ["S", 0.6728, 0.5248, 0.137], ["Mo", 0.0056, 0.3588, 0.0737], ["S", 0.6722, 0.0235, 0.0118], ["S", 0.6719, 0.024, 0.1375], ["O", 0.3965, 0.8635, 0.3955], ["O", 0.1044, 0.8574, 0.277], ["O", 0.4232, 0.521, 0.6046], ["O", 0.5233, 0.7832, 0.5071], ["O", 0.3928, 0.905, 0.5805], ["O", 0.7808, 0.3126, 0.7853], ["O", 0.8138, 0.8792, 0.4838], ["O", 0.5589, 0.7604, 0.2836], ["O", 0.16, 0.4212, 0.765], ["Pr", 0.7681, 0.3882, 0.557], ["O", 0.0414, 0.6571, 0.3636], ["Y", 0.2659, 0.2989, 0.4008], ["Y", 0.6511, 0.0899, 0.8125], ["Y", 0.9596, 0.6487, 0.4462], ["O", 0.0229, 0.6045, 0.7297], ["Y", 0.9625, 0.6291, 0.2835], ["O", 0.8612, 0.1447, 0.53], ["O", 0.9433, 0.9779, 0.6022], ["Y", 0.6562, 0.6456, 0.3331], ["O", 0.1603, 0.264, 0.5606], ["Y", 0.1303, 0.3652, 0.249], ["Pr", 0.3524, 0.1367, 0.7585], ["O", 0.4065, 0.1848, 0.5901], ["O", 0.1467, 0.0846, 0.3524], ["O", 0.2176, 0.2105, 0.686], ["O", 0.6616, 0.8865, 0.8179], ["O", 0.5586, 0.2551, 0.7028], ["Pr", 0.1757, 0.4064, 0.637], ["O", 0.869, 0.4078, 0.4565], ["Pr", 0.2594, 0.7286, 0.7234], ["O", 0.6187, 0.4727, 0.5171], ["O", 0.4797, 0.3609, 0.3538], ["O", 0.7815, 0.1905, 0.8912], ["Pr", 0.5497, 0.4637, 0.6821], ["O", 0.1614, 0.4403, 0.403], ["O", 0.8984, 0.91, 0.7527], ["Y", 0.902, 0.7214, 0.7198], ["O", 0.3221, 0.4769, 0.2957], ["Y", 0.684, 0.0067, 0.4799], ["O", 0.9015, 0.1551, 0.8078], ["Y", 0.4684, 0.7508, 0.5923], ["O", 0.1671, 0.6479, 0.4867], ["O", 0.9915, 0.1966, 0.2991], ["O", 0.7217, 0.223, 0.6259], ["O", 0.912, 0.6453, 0.5362], ["O", 0.2665, 0.6544, 0.6405], ["Y", 0.8353, 0.1034, 0.6162], ["Y", 0.5747, 0.9157, 0.3458], ["Y", 0.334, 0.6547, 0.4341], ["O", 0.9551, 0.2492, 0.6809], ["Y", 0.6463, 0.4017, 0.8203], ["O", 0.1567, 0.9517, 0.5478], ["Y", 0.643, 0.8404, 0.7277], ["Y", 0.3625, 0.5017, 0.8057], ["O", 0.7306, 0.5292, 0.7492], ["O", 0.0226, 0.4505, 0.58], ["Y", 0.3915, 0.3608, 0.5386], ["O", 0.7301, 0.5267, 0.2805], ["O", 0.4437, 0.3817, 0.7715], ["O", 0.1609, 0.125, 0.811], ["O", 0.0562, 0.8798, 0.4332], ["Y", 0.8339, 0.738, 0.5969], ["Y", 0.0345, 0.0155, 0.2774], ["O", 0.3814, 0.4874, 0.4689], ["O", 0.7599, 0.048, 0.3962], ["O", 0.0609, 0.1738, 0.4456], ["O", 0.5007, 0.1693, 0.8306], ["O", 0.0095, 0.46, 0.2758], ["O", 0.4962, 0.4533, 0.8749], ["Y", 0.625, 0.6591, 0.4696], ["O", 0.0177, 0.7931, 0.6425], ["O", 0.8493, 0.5102, 0.8697], ["O", 0.1966, 0.3868, 0.8735], ["O", 0.4383, 0.6603, 0.7415], ["Y", 0.0606, 0.1953, 0.7456], ["Pr", 0.9316, 0.3268, 0.36], ["Y", 0.0277, 0.0414, 0.5181], ["Pr", 0.2375, 0.2183, 0.8921], ["O", 0.7401, 0.5981, 0.4119], ["O", 0.0151, 0.0065, 0.9073], ["O", 0.4729, 0.048, 0.2955], ["Y", 0.8765, 0.9611, 0.8345], ["O", 0.364, 0.2138, 0.4656], ["Pr", 0.2139, 0.9077, 0.3627], ["Y", 0.5105, 0.0612, 0.6533], ["O", 0.8461, 0.8533, 0.3244], ["O", 0.7021, 0.2842, 0.3515], ["O", 0.6306, 0.9219, 0.64], ["Y", 0.3779, 0.0517, 0.5215], ["Y", 0.1735, 0.0322, 0.6316], ["Pr", 0.6156, 0.3354, 0.4309], ["Y", 0.8107, 0.3786, 0.6999], ["Pr", 0.0539, 0.37, 0.4946], ["O", 0.7686, 0.5084, 0.6365], ["Y", 0.9282, 0.9696, 0.4001], ["Pr", 0.9789, 0.3803, 0.842], ["O", 0.5377, 0.9764, 0.7358], ["O", 0.5977, 0.1515, 0.4916], ["O", 0.7112, 0.712, 0.6729], ["Pr", 0.1313, 0.7105, 0.5753], ["Y", 0.5786, 0.3033, 0.2931], ["O", 0.2848, 0.9597, 0.6908], ["O", 0.2114, 0.2079, 0.2378], ["O", 0.5587, 0.7249, 0.3951], ["H", 0.4653, 0.6815, 0.2773], ["H", 0.3682, 0.4223, 0.2916], ["H", 0.2508, 0.1999, 0.2044], ["H", 0.4176, 0.9975, 0.2645], ["H", 0.5251, 0.5028, 0.9088], ["H", 0.9773, 0.9688, 0.9423], ["H", 0.7418, 0.2076, 0.9229], ["H", 0.8609, 0.5549, 0.9042]]}, "structure_after_r2scan": {"lattice_angstrom": [[11.0, 0.0, 0.0], [-5.5, 9.526, 0.0], [0.0, 0.0, 24.74]], "sites_fractional": [["Mo", 0.2128, 0.7276, 0.0855], ["S", 0.8787, 0.3943, 0.0211], ["S", 0.8797, 0.3946, 0.148], ["Mo", 0.3799, 0.0605, 0.085], ["S", 0.0469, 0.7279, 0.022], ["S", 0.0452, 0.7261, 0.1486], ["Mo", 0.2124, 0.2273, 0.0843], ["S", 0.8779, 0.8926, 0.0238], ["S", 0.8798, 0.8949, 0.1489], ["Mo", 0.3796, 0.5617, 0.0844], ["S", 0.0453, 0.228, 0.0212], ["S", 0.0462, 0.2294, 0.1472], ["Mo", 0.5466, 0.8942, 0.0854], ["S", 0.213, 0.5625, 0.0216], ["S", 0.2128, 0.5599, 0.1483], ["Mo", 0.5472, 0.3946, 0.0843], ["S", 0.2133, 0.06, 0.0216], ["S", 0.2134, 0.0608, 0.1476], ["Mo", 0.7113, 0.7261, 0.0856], ["S", 0.3798, 0.3945, 0.021], ["S", 0.3808, 0.395, 0.1466], ["Mo", 0.879, 0.0619, 0.0851], ["S", 0.5468, 0.7283, 0.0218], ["S", 0.5448, 0.7264, 0.1485], ["Mo", 0.7135, 0.2276, 0.0848], ["S", 0.3798, 0.8938, 0.0222], ["S", 0.3799, 0.8943, 0.1488], ["Mo", 0.8792, 0.5608, 0.0846], ["S", 0.5467, 0.227, 0.0217], ["S", 0.5468, 0.2284, 0.1484], ["Mo", 0.0468, 0.8936, 0.0854], ["S", 0.7129, 0.5617, 0.0214], ["S", 0.7124, 0.5599, 0.1482], ["Mo", 0.0457, 0.3951, 0.0842], ["S", 0.7126, 0.0605, 0.0218], ["S", 0.7131, 0.0614, 0.1487], ["O", 0.38, 0.8557, 0.397], ["O", 0.0957, 0.8446, 0.2742], ["O", 0.4082, 0.4987, 0.6035], ["O", 0.5131, 0.7631, 0.5053], ["O", 0.3772, 0.883, 0.5762], ["O", 0.77, 0.2984, 0.7726], ["O", 0.7936, 0.8662, 0.4738], ["O", 0.5609, 0.7885, 0.2785], ["O", 0.1495, 0.4056, 0.745], ["Pr", 0.7537, 0.3592, 0.5474], ["O", 0.0386, 0.6552, 0.3655], ["Y", 0.2455, 0.2701, 0.4018], ["Y", 0.6517, 0.0881, 0.808], ["Y", 0.9352, 0.6308, 0.444], ["O", 0.0511, 0.6328, 0.7595], ["Y", 0.9435, 0.6177, 0.2887], ["O", 0.839, 0.1347, 0.5243], ["O", 0.928, 0.9491, 0.5946], ["Y", 0.6319, 0.6384, 0.3253], ["O", 0.1402, 0.2398, 0.5581], ["Y", 0.1422, 0.3795, 0.2822], ["Pr", 0.3423, 0.1302, 0.7536], ["O", 0.3841, 0.1628, 0.5856], ["O", 0.1334, 0.068, 0.351], ["O", 0.2022, 0.1881, 0.6829], ["O", 0.6628, 0.8854, 0.8145], ["O", 0.5434, 0.236, 0.6956], ["Pr", 0.1588, 0.3881, 0.638], ["O", 0.8525, 0.3888, 0.4499], ["Pr", 0.2663, 0.7348, 0.7199], ["O", 0.595, 0.4507, 0.5072], ["O", 0.4507, 0.3316, 0.3526], ["O", 0.7817, 0.223, 0.8836], ["Pr", 0.5432, 0.4547, 0.6744], ["O", 0.1596, 0.4225, 0.3775], ["O", 0.9131, 0.9118, 0.7555], ["Y", 0.9126, 0.7158, 0.7265], ["O", 0.3867, 0.5004, 0.2855], ["Y", 0.663, 0.987, 0.4769], ["O", 0.9004, 0.1549, 0.8068], ["Y", 0.4524, 0.7282, 0.5895], ["O", 0.1489, 0.6137, 0.4823], ["O", 0.9744, 0.1733, 0.306], ["O", 0.7002, 0.1936, 0.6173], ["O", 0.8957, 0.6246, 0.5323], ["O", 0.2483, 0.6348, 0.6375], ["Y", 0.8214, 0.0786, 0.6088], ["Y", 0.5517, 0.9235, 0.3424], ["Y", 0.3088, 0.6303, 0.4244], ["O", 0.9312, 0.2157, 0.6756], ["Y", 0.6353, 0.3887, 0.8094], ["O", 0.1418, 0.9214, 0.5448], ["Y", 0.6356, 0.8303, 0.7246], ["Y", 0.3394, 0.478, 0.7926], ["O", 0.7401, 0.5115, 0.738], ["O", 0.0012, 0.4261, 0.5787], ["Y", 0.3723, 0.34, 0.537], ["O", 0.7078, 0.5052, 0.2793], ["O", 0.4502, 0.3807, 0.7616], ["O", 0.1748, 0.1562, 0.8103], ["O", 0.0338, 0.8691, 0.4342], ["Y", 0.8245, 0.7099, 0.5989], ["Y", 0.0277, 0.0063, 0.2757], ["O", 0.335, 0.4572, 0.4673], ["O", 0.7398, 0.0345, 0.3924], ["O", 0.0354, 0.1579, 0.4413], ["O", 0.499, 0.1618, 0.8222], ["O", 0.9913, 0.4484, 0.2792], ["O", 0.4699, 0.4253, 0.8699], ["Y", 0.6078, 0.645, 0.4639], ["O", 0.0078, 0.7613, 0.6453], ["O", 0.8323, 0.5131, 0.8601], ["O", 0.1855, 0.4169, 0.8631], ["O", 0.4317, 0.655, 0.7393], ["Y", 0.0395, 0.1686, 0.7401], ["Pr", 0.889, 0.2841, 0.3664], ["Y", 0.0125, 0.0063, 0.51], ["Pr", 0.2178, 0.245, 0.8914], ["O", 0.7214, 0.5825, 0.4044], ["O", 0.0081, 0.0267, 0.911], ["O", 0.4346, 0.0274, 0.2916], ["Y", 0.8732, 0.9635, 0.8353], ["O", 0.3402, 0.1891, 0.4634], ["Pr", 0.1965, 0.8952, 0.3644], ["Y", 0.4937, 0.0395, 0.648], ["O", 0.8396, 0.8332, 0.3176], ["O", 0.6633, 0.2384, 0.3486], ["O", 0.6155, 0.8998, 0.6361], ["Y", 0.3627, 0.0312, 0.5175], ["Y", 0.1595, 0.0131, 0.6273], ["Pr", 0.59, 0.3188, 0.4273], ["Y", 0.7751, 0.3437, 0.6867], ["Pr", 0.0498, 0.3512, 0.4963], ["O", 0.7386, 0.4771, 0.6254], ["Y", 0.9052, 0.9566, 0.3933], ["Pr", 0.9775, 0.4083, 0.8205], ["O", 0.5247, 0.9606, 0.7319], ["O", 0.5815, 0.1397, 0.4871], ["O", 0.709, 0.7022, 0.6744], ["Pr", 0.1193, 0.6879, 0.57], ["Y", 0.5541, 0.2822, 0.2919], ["O", 0.2738, 0.949, 0.6879], ["O", 0.1948, 0.2182, 0.242], ["O", 0.5353, 0.7075, 0.39], ["H", 0.4773, 0.7038, 0.2669], ["H", 0.3937, 0.4225, 0.3011], ["H", 0.2796, 0.257, 0.2213], ["H", 0.3644, 0.9718, 0.2648], ["H", 0.5126, 0.4959, 0.8976], ["H", 0.9713, 0.9843, 0.9456], ["H", 0.7378, 0.258, 0.9078], ["H", 0.8329, 0.5216, 0.8988]]}, "definitions": "The barrier for holes is the channel's valence edge less the insulator's, and that for electrons is the insulator's conduction edge less the channel's. By our own rule, the glass's valence edge passes over one filled level for every 20 anions, which in oxides usually puts it 0.2 to 0.7 eV under the highest, and with nitrogen can put it further. Its conduction edge passes over up to as many empty levels that are spread over fewer than ten atoms.", "notes_on_the_results": {"caveats": ["Half or more of this design's stacks partly crystallised, so its mean barriers aren't those of a wholly amorphous insulator."]}, "run_times": ["r²SCAN and HSE06 on the channel in our DFT code, 2 runs (3 to 12 atoms): 8 to 30 s each on 16 vCPUs (AMD EPYC, Intel Xeon).", "melt, quench and vibrations of the glass with PET-MAD, 6 runs (100 atoms): 1,886 to 2,289 s each on 4 vCPUs (AMD EPYC).", "r²SCAN relaxation of the glass in our DFT code, 6 runs (100 atoms): 121 to 597 s each on 16 vCPUs (AMD EPYC, Intel Xeon).", "levels of the glass in our DFT code, once with HSE06 and twice with dielectric-dependent PBE0, 6 runs (100 atoms): 239 to 420 s each on 16 vCPUs (AMD EPYC, Intel Xeon).", "melt and quench of the film with PET-MAD, 16 runs (112 atoms): 1,310 to 2,266 s each on 4 vCPUs (AMD EPYC).", "relaxation of the sheet on the film with PET-MAD and D3, 16 runs (148 atoms): 244 to 1,147 s each on 4 vCPUs (AMD EPYC, Intel Xeon).", "r²SCAN+rVV10 relaxation of the stack in our DFT code, 16 runs (148 atoms): 97 to 391 s each on 16 vCPUs (AMD EPYC, Intel Xeon)."]}